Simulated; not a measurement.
{"formula": "Sr5V3O13", "space_group": "P6_3/m", "property": "effective masses", "method": {"name": "r²SCAN without spin–orbit coupling or phonons, as the bare bands' conductivity masses, averaged over each edge's carriers at 300 K", "program": "The DFT code and BoltzTraP2 26.3.1", "known_error": "We have no test on magnets or on bands as narrow as its electrons' and holes', whose masses depend strongly on the functional, and whose real carriers often hop as small polarons."}, "notes": ["A carrier's mass is the harmonic mean over directions.", "The distance to the next band is the least at one k-point, among the states within 0.1 eV of the edge.", "The moments are held in their order, which a real crystal may have lost at 300 K. Another order, even of nearly the same energy, can halve or double a heavy mass.", "Values are capped at 50 mₑ. A heavier mass is only rough, and the interpolation's noise can make it far too light.", "The remaining notes are on the crystal's structure and ground state.", "Where the moments lie on non-metals, the gap in r²SCAN can be far narrower than a hybrid functional's.", "r²SCAN can choose the wrong magnetic order, or give one to a crystal that really has none."], "caution": "Some of these results are doubtful; see the notes after them.", "structure": {"cell": {"a": 10.072, "c": 7.426}, "sites": [["Sr", "4f", "1/3", "2/3", 0.0014], ["Sr", "6h", 0.0097, 0.2561, 0.25], ["V", "6h", 0.3996, 0.3665, 0.25], ["O", "2a", 0, 0, 0.25], ["O", "6h", 0.1625, 0.6787, 0.25], ["O", "6h", 0.5327, 0.1292, 0.25], ["O", "12i", 0.094, 0.3433, 0.5669]], "relaxed_in": "r²SCAN", "starting_structure": "a calculated one from the Alexandria database"}, "values": {"electron_mass_mₑ": 20, "electron_masses_by_direction_mₑ": {"in the ab plane": "over 50", "along c": 7.1}, "electron_density_of_states_mass_mₑ": 10, "effective_density_of_conduction_states_at_300_K_per_cm3": 8.3e+20, "conduction_bottom_at": "A", "distance_to_the_next_conduction_band_of_its_spin_eV": 2.38, "hole_mass_mₑ": 13, "hole_masses_by_direction_mₑ": {"in the ab plane": 9.4, "along c": "over 50"}, "hole_density_of_states_mass_mₑ": 16, "effective_density_of_valence_states_at_300_K_per_cm3": 1.6e+21, "valence_top_at": "Γ", "distance_to_the_next_valence_band_of_its_spin_eV": 0.0}, "ground_state": {"method": "r²SCAN", "program": "dft", "energy_above_hull_meV_per_atom": 20, "magnetic_order": "antiferromagnetic"}, "notes_on_the_results": {"notes": ["Electrons, whose edge lies at A: 270 mₑ in the ab plane and 7.10 along c, with a harmonic mean of 20.2. Their density-of-states mass, with all bands and valleys, is 10.3 mₑ. At the edge's own wavevector, the next band of its spin lies 2.47 eV higher. Among the states within 0.1 eV of the edge, that vertical distance falls to about 2.38 eV.", "The valence band comes within 0.02 eV of its top at A too.", "Holes, whose edge lies at Γ: 9.42 mₑ in the ab plane and 72 along c, with a harmonic mean of 13.3. Their band comes within 0.02 eV of that edge at A, where the gap counts as direct. Their density-of-states mass, with all bands and valleys, is 16.1 mₑ. Two bands of one spin meet at the edge.", "HSE06 puts the valence top at L, so the holes' masses may differ from these.", "The gap of these bands, 1.93 eV, is well under HSE06's, 3.48, so their edges may be other states than the real ones, or have other shapes.", "The interpolation failed our checks on a uniform k-mesh of 96 points, so these masses are from one of 288, with any finer points near the band edges."]}, "run_times": {"this_property": ["r²SCAN single point with band energies, 15 runs (42 atoms, 80 k-points, spin-polarised): from 36 s (bands at 1 k-point) to 6.0 min (bands at 160 k-points) on 16 vCPUs, summing to 46 min.", "BoltzTraP2, band interpolation and Boltzmann transport, 2 runs (42 atoms, 32 bands): 5 s (42 irreducible k-points) and 8 s (485 irreducible k-points) on 4 vCPUs (Intel Xeon).", "Together these used 12 vCPU-hours."]}}